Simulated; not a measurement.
{"formula": "MnSO4", "space_group": "Pmn2_1", "property": "magnetic ground state among collinear orders", "method": {"name": "r²SCAN+U (U = 1.7 eV on Mn)", "program": "dft", "known_error": "On oxides and halides with a U in our tests, it told rightly whether a magnet has a net moment or is an antiferromagnet in 158 of 184, missed measured ordered moments by 0.3 μB on average, and gave an order to 10 of 11 that really have none. Its competing phases and elements may have used any of our builds. Put on one zero, their energies agreed within 0.13 meV per atom in nine of ten, but about one magnetic run in fifty ended in another state."}, "notes": ["The moments are spins alone, and a site's is that within a sphere whose radius is about 0.4 of its atom's shortest bond.", "In our tests on oxides of divalent Mn or Ni, the gap in r²SCAN with a U was mostly too narrow, by up to 1.8 eV."], "caution": "Some of these results are doubtful; see the notes after them.", "structure": {"cell": {"a": 6.218, "b": 4.739, "c": 4.711}, "sites": [["Mn", "2a", 0, 0.099, 0], ["S", "2a", 0, 0.6669, 0.4481], ["O", "2a", 0, 0.3694, 0.3668], ["O", "2a", 0, 0.6967, 0.7582], ["O", "4b", 0.1899, 0.8155, 0.3218]], "relaxed_in": "r²SCAN+U (U = 1.7 eV on Mn)", "starting_structure": "a calculated one from the Open Quantum Materials Database"}, "values": {"magnetic_order": "antiferromagnetic", "kind_of_order_is_decided_in_this_method": true, "net_moment_μB_per_formula_unit": 0.0, "site_moments_μB": {"Mn": [4.27, -4.27]}, "list_of_orders": [{"order": "the ground state's order (spins opposed in all of the Mn–Mn pairs at 4.01 Å, none at 4.71 Å and all at 4.74 Å)", "energy_meV_per_magnetic_atom": -8.6}, {"order": "spins opposed in all of the Mn–Mn pairs at 4.01 Å, none at 4.71 Å and none at 4.74 Å", "energy_meV_per_magnetic_atom": -6.7}, {"order": "spins opposed in half of the Mn–Mn pairs at 4.01 Å, none at 4.71 Å and all at 4.74 Å", "energy_meV_per_magnetic_atom": -6.2}, {"order": "spins opposed in half of the Mn–Mn pairs at 4.01 Å, all at 4.71 Å and none at 4.74 Å", "energy_meV_per_magnetic_atom": -5.9}, {"order": "parallel spins", "energy_meV_per_magnetic_atom": 0}]}, "ground_state": {"method": "r²SCAN+U", "program": "dft", "energy_above_hull_meV_per_atom": 11}, "notes_on_the_results": {"notes": ["By their coarse meshes of k-points, the list's energies can be several meV off.", "The crystal lies 11 meV per atom above another structure of this formula, a measured one (COD 1538523) in space group Cmcm.", "Spins are opposed in all of the Mn–Mn pairs at 4.01 Å and in none at 4.71 Å. The spins form alternating (210) layers, 2.6 Å apart.", "This is the lowest state found from ten collinear starts. The list's distances and energies, per Mn, are from rougher runs with fewer k-points, on the structure relaxed from parallel spins. With the full k-points, and relaxed only where that promised a gain, this state lies 8.6 meV per Mn below parallel spins. Relaxing this order promised next to no gain, so its structure is the one to which the parallel start relaxed. The list leaves out further states, from −5.6 up."]}}